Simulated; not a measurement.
{"formula": "BaAg2Ge2", "space_group": "I4/mmm", "property": "surface energy and work function", "of": {"face": "(1 0 1)", "termination": "half a plane of Ba, with Ag at 1.06 Å beneath it as cut"}, "method": {"name": "r²SCAN on a slab", "program": "dft", "known_error": "In our r²SCAN tests, work functions were 0.2 eV too low on average and up to 0.7 (37 faces of 16 crystals), and five elements' mean surface energies within 21% of measurement; compounds' are untested."}, "notes": ["The surface stress is rough: in our test on one face of a metal, it went from 0.8 to 1.9 N/m with the mesh and the thickness.", "The cut leaves half of one plane on each side, and a face that ends in a whole plane can have very different values.", "The cut breaks 14.8 Ba–Ag (3.54 Å), 14.8 Ba–Ge (3.51 Å), 7.4 Ag–Ag (3.27 Å) and 7.4 Ag–Ge (2.72 Å) bonds per nm², for the two new faces together.", "The slab is bare and stoichiometric. A learned potential (PET-OMat) chose its cut and starting positions, from which r²SCAN relaxed it. A reconstruction may have been missed, and no other thickness was tried."], "structure": {"cell": {"a": 4.63, "c": 10.726}, "sites": [["Ba", "2a", 0, 0, 0], ["Ag", "4d", 0, 0.5, 0.25], ["Ge", "4e", 0, 0, 0.3831]], "relaxed_in": "r²SCAN", "starting_structure": "a measured one from the Crystallography Open Database", "slab": {"atoms": 40, "thickness_A": 17.0, "surface_cell": {"a": 6.28, "b": 9.08, "gamma": 108.4}}}, "values": {"surface_energy_J_per_m2": 0.79, "work_function_eV": 2.35, "tensile_surface_stress_averaged_over_directions_N_per_m": 0.9, "outer_atoms_move_out_from_slab_middle_A": {"Ba": -0.16}}, "ground_state": {"method": "r²SCAN", "program": "dft", "energy_above_hull_meV_per_atom": 17, "magnetic_order": "none"}, "notes_on_the_results": {"notes": ["Another cut of this face gives 0.86 J/m², as the mean of its two sides."]}, "run_times": {"this_property": ["The learned potential PET-OMat, first guess at the structure, which DFT may not use (5 atoms): 9 s on 4 vCPUs (AMD EPYC).", "The learned potential PET-OMat, screening and relaxations of candidate slabs, 3 runs (at most 112 atoms): from 41 s (1 face) to 4.1 min (12 faces) on 16 vCPUs, summing to 5.7 min.", "r²SCAN relaxation in a fixed cell, 6 runs (cell with vacuum): from 53 s (20 atoms, 64 k-points, 4 steps) to 89 s (30 atoms, 32 k-points, 5 steps) on 16 vCPUs (AMD EPYC), summing to 6.4 min.", "r²SCAN single point, 9 runs: from 38 s (10 atoms, 864 k-points) to 1.8 min (40 atoms, 54 k-points, cell with vacuum) on 16 vCPUs (AMD EPYC), summing to 9.4 min.", "r²SCAN single point, 2 runs (5 atoms): 52 s (2,304 k-points) and 94 s (1,944 k-points) on 4 vCPUs (AMD EPYC).", "Together these used 5.9 vCPU-hours.", "These runs were for 6 cuts of its faces together."]}}